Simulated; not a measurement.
{"formula": "MgMn3Pd4", "space_group": "Fmmm", "property": "magnetocrystalline anisotropy and orbital moments", "method": {"name": "r²SCAN with spin–orbit coupling, in the projected form, by second variation, summed by tetrahedra", "program": "dft", "known_error": "On 20 ferromagnetic metals in our tests, given their measured structures and orders, it had the measured easy direction for 16 and the anisotropy constant within a factor of two for 10, but another order can reverse its sign. r²SCAN has no unique form for spins that can tilt. On 60 random magnets with small cells, in the DFT code but with smearing, older PAW data and coarser k-meshes, the spin–orbit part in its multicollinear form, which we trust less, differed from the projected form's by a median of 21%, and had the other sign for 6. In the projected form, second variation came within 10% of self-consistent runs for 56 of the 58 of those that had both."}, "notes": ["The remaining notes are on the crystal's structure and ground state.", "r²SCAN can give a metal moments that are too large, or that the real one lacks, and can choose the wrong order.", "r²SCAN's large moments on Mn made several metals' volumes over 5% too large in our tests."], "caution": "Some of these results are doubtful; see the notes after them.", "values": {"anisotropy_constant_MJ_per_m3": 0.085, "anisotropy_energy_meV_per_magnetic_atom": 0.021, "easy_axis": "c", "hard_axis": "b", "direction_is_clear_of_the_k_point_error": true, "orbital_moments_μB": {"spins along c": {"Mn1": 0.009, "Mn2": 0.009}, "spins along a": {"Mn1": 0.009, "Mn2": 0.009}}}, "structure": {"cell": {"a": 5.828, "b": 7.078, "c": 11.622}, "sites": [["Mg", "4a", 0, 0, 0], ["Mn", "4b", 0, 0, 0.5], ["Mn", "8i", 0, 0, 0.2534], ["Pd", "16j", 0.25, 0.25, 0.1263]], "relaxed_in": "r²SCAN", "starting_structure": "a calculated one from the Alexandria database"}, "ground_state": {"method": "r²SCAN", "program": "dft", "energy_above_hull_meV_per_atom": 21, "magnetic_order": "antiferromagnetic"}, "notes_on_the_results": {"notes": ["In the calculated order, spins are opposed in all of the Mn1–Mn2 pairs at 2.87 Å and in all of the Mn2–Mn2 pairs at 2.92 Å. An element's sites are numbered as they come in the structure. The real crystal's pattern can be another.", "Spin–orbit coupling is added to the collinear state by second variation. In r²SCAN the spin moments within atomic spheres are Mg ±0.03, Mn1 ±4.16, Mn2 ±4.13 μB.", "The easiest direction is c. Spins along a cost 0.0212 meV per magnetic atom more, and along b, the hardest, 0.1237. The barrier between the first two is K = 0.085 MJ/m³, to within about 0.016 from the k-points and how they are summed.", "In meV per magnetic atom, the energy along a less that along c is made of +0.0222 from spin–orbit coupling in second variation with smearing, +0.0007 from removing the smearing and −0.0017 from the dipolar fields between the atoms (without a sample's shape). Half the change in each element's spin–orbit energy is Mg +0.0002, Mn −0.0035, Pd +0.0253. That splits what two elements cause together equally between them, and would add up to the first part if second order were exact.", "Orbital moments are means over a site's atoms, projected on orthogonalised (Löwdin) atomic orbitals, in second variation, and positive where parallel to the atom's spin.", "The dipolar part is summed over the spin density of the run without spin–orbit coupling. It leaves out each atom's field on itself, taking an atom to be all the points that lie nearest to it. With touching spheres as the atoms, it would be −0.0019 meV per magnetic atom, in place of −0.0017.", "In its projected form, r²SCAN sees the spin density only along the direction that is being tested, so a tilt of the spins away from that direction has no exchange field.", "The finest k-mesh has 1,728 points. The directions' energies are summed on it by tetrahedra, which have no smearing but converge more slowly with the k-mesh. The density, the spin and orbital moments and the elements' shares have a Gaussian smearing of 0.1 eV. The PAW data and the cutoff, of 528 eV, are the defaults of the DFT code.", "The anisotropy is for 0 K, and includes the dipolar energy. We haven't tested the orbital moments against measurements. The anisotropy belongs to the distorted crystal, and can be quite different in space group I4/mmm, with which the relaxation began.", "The remaining notes are on the crystal's structure and ground state.", "The crystal's relaxation began in space group I4/mmm with 8 atoms in the primitive cell, and didn't keep that symmetry."]}, "run_times": {"this_property": ["r²SCAN single point (16 atoms, 216 k-points, spin-polarised): 49 s on 8 vCPUs (Intel Xeon).", "NumPy and SciPy, dipolar sum over the spin density: 11 s on 8 vCPUs (Intel Xeon).", "r²SCAN single point with force-theorem magnetic anisotropy, continued from the converged state (16 atoms, 216 k-points, 1,728-point k-mesh for the non-self-consistent bands, spin-polarised): 11 min on 8 vCPUs (Intel Xeon).", "Together these used 98 vCPU-minutes."]}}